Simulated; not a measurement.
{"subject": "Diffusion of one Mo adatom on Ru(0001) with Ta in a quarter of its top layer", "series": ["Adatoms on Ru(0001) with Ta in a quarter of its top layer, in which the adatom changes", "Mo adatoms on Ru(0001), with a solute in a quarter of its top layer, in which the solute changes"], "substrate": "The cell has Ru₆₀Ta₄ and one adatom, in 10.79 × 10.79 Å at 60°, and is 21.9 Å high. It was cut from the hcp crystal (a = 2.697 Å in r²SCAN+rVV10, and r²SCAN+rVV10's c/a of 1.577), with close-packed rows along x, and its lowest 32 atoms are held. The added element's arrangement is a chosen model, p(2×2), and wasn't compared with others, such as mixed, clustered or misfitted ones. The clean slab was relaxed in each semilocal method, also from one random shake, which found nothing lower by over 0.02 eV. No other reconstruction was tried, whatever the real face does.", "method": {"r²SCAN+rVV10": "Plane-wave PAW in the DFT code, with a cutoff of 450 eV (the middle of a smooth one), 3 × 3 k-points centred on Γ, Gaussian smearing of 0.15 eV extrapolated to zero, and a dipole correction. Sites and saddles were run without spin, unless a test of each found a lower magnetic state. Each site and saddle is converged to 0.03 eV/Å on DFT's own forces, and each saddle's DFT curvature along its path is negative or nearly zero, unless a doubt says otherwise. Forces had an SCF tolerance of 1e-6 eV an atom, which is looser than the default. Each energy had the default, and the program's search for lower electronic states.", "PBEsol": "Converged in the same way at its own lattice constant (-0.2%), with a cutoff of 420 eV. Its points began at r²SCAN+rVV10's, and it had no search of its own for other sites or paths.", "RPBE": "Converged in the same way at its own lattice constant (+1.4%), with a cutoff of 420 eV. Its points began at r²SCAN+rVV10's, and it had no search of its own for other sites or paths.", "search": "The learned potential PET-MAD-S v1.6.0 and then PET-OMAD-S v1.0.0, corrected to this case's 18 r²SCAN+rVV10 points, proposed the structures. From 9 unlike places it found 2 sites and traced 1 path between sites, and 1 exchange with one surface atom, of which DFT followed the lowest if it came within about 0.6 eV of the hops. Every energy here is DFT's, but which sites a saddle joins, and the stability of each point in other directions, rest on that corrected potential. An exchange that DFT didn't follow can still end far below the adatom's lowest site.", "left_out": "The energies have no zero-point or thermal part, and no spin–orbit coupling. The cell is neutral, and the surface has no defects but those named."}, "known_errors": ["No measurement on a strained, capped, alloyed or partly covered metal was compared. Against 87 measured barriers on flat faces, mostly of metals, r²SCAN+rVV10's median error is 26% (0.08 eV), more often too high than too low, which misses our mark of 20%. Between cases that share an adatom or a substrate and differ by over 0.1 eV, it has the right order in 169 of 186 pairs, with a mean error of 47% of the mean difference. The measurements have errors too, and those of different laboratories sometimes differ severalfold. On the 67 that all three have, the median errors are 25% in r²SCAN+rVV10, 26% in PBEsol and 19% in RPBE.", "Against 26 measured adsorption energies of metal atoms, nearly all on metals, r²SCAN+rVV10's median error is 26% (0.53 eV; always guessing the measured median gives 15%), and it binds too strongly in 21. That misses our mark of 10%.", "A harder search from other starts, begun on another potential, was made for 24 random cases of this sort. It changed none of 31 barriers by over 0.03 eV, and 2 more had a value in only one of the searches. Rearranged structures are only met by chance, and it met one over 0.1 eV below the usual search's lowest in 1 of those cases. In one its lowest site was 1.6 eV (20%) higher.", "In 15 random cases on flat metals, two more layers with a finer k-mesh and more vacuum changed barriers by a mean of 0.01 eV (2% of their mean size) and at most 0.03 eV, and adsorption energies by a mean of 0.04 eV (1% or less of their mean size) and at most 0.14 eV. In 1 case the larger cell gave no barrier. In one more the two cells' lowest sites were unlike structures, 2.8 eV apart.", "In 11 random cases on flat metals, a wider cell changed barriers by a mean of 0.01 eV (3% of their mean size) and at most 0.07 eV, and adsorption energies by a mean of 0.04 eV (1% of their mean size) and at most 0.11 eV. In one more the two cells' lowest sites were unlike structures, 1.1 eV apart."], "meanings": "An adsorption energy is from the clean slab and the free atom, and is negative where the atom binds. A barrier for hopping is the highest saddle on the lowest route that was found from the adatom's lowest site to a copy of it, less that site's energy. A structure counts as rearranged, and not as a site, if an atom of the slab has left its place, or if the adatom lies over 2 Å below where it would touch the slab from above (by covalent radii).", "energies_eV": {"barrier for hopping, in the easiest direction": {"r²SCAN+rVV10": 1.482, "PBEsol": 1.479, "RPBE": 1.356}, "adsorption energy": {"r²SCAN+rVV10": -5.522, "PBEsol": -6.558, "RPBE": -5.223}}, "agreement_between_methods": ["The barrier for hopping spans 0.126 eV among these 3 methods, or 9% of their mean size.", "The adsorption energy spans 1.335 eV among these 3 methods, or 23% of their mean size.", "They agree on the sign of each energy that more than one of them gives."], "rates_per_second": {"about": "At 25, 100, 250 and 400 °C, for crossing one copy of that saddle from the site that its barrier counts from, by transition-state theory with no tunnelling or recrossing. Every method takes r²SCAN+rVV10's prefactors, which treat the adatom alone, on a held slab, as a quantum harmonic oscillator. The prefactors haven't been checked against measurements, and an error of 0.1 eV in a barrier changes a rate 49-fold at 25 °C and 5.6-fold at 400 °C.", "hopping, in the easiest direction": {"prefactor": "3.6e12, 3.6e12, 3.5e12, 3.5e12 (from vibrations of 3.8, 3.8 and 7.7 THz at the site, and 4.2 and 7.5 THz across the saddle)", "r²SCAN+rVV10": "3.2e-13, 3.4e-8, 1.9e-2, 2.8e1", "PBEsol": "3.6e-13, 3.8e-8, 2.0e-2, 3.0e1", "RPBE": "4.3e-11, 1.7e-6, 3.1e-1, 2.5e2", "fastest_over_slowest": "1.3e2, 50, 16, 8.8"}}, "routes_in_r²SCAN+rVV10": {"barrier for hopping, in the easiest direction": "Routes of this height span the whole plane. On the corrected potential one of them has 2 moves, of 3.1 and 3.1 Å, and advances by (2.7, -4.7) Å."}, "sites_and_saddles_in_r²SCAN+rVV10": {"lowest site": {"place": "an hcp hollow (above an atom of the second layer)", "nearest_neighbours_A": "3 Ru at 2.34", "height_over_the_clean_slab's_outermost_atom_A": 1.64, "most_displaced_atom_of_the_slab": "Ru, by 0.12 Å", "adatom's_Bader_charge_e": 0.45, "adatom's_Hirshfeld_moment_muB": 0.0, "change_in_the_work_function_eV": -0.65, "atoms_around_the_adatom_A": "Mo 0.00 0.00 0.00; Ru -1.42 -0.82 -1.67; Ru 1.42 -0.82 -1.67; Ru 0.00 1.63 -1.67; Ta -2.70 1.56 -1.62; Ta 2.70 1.56 -1.62; Ta 0.00 -3.12 -1.62; Ru 0.00 0.00 -3.84"}, "saddle of the hop": {"energy_over_the_lowest_site_eV": 1.482, "place": "0.4 Å from a bridge", "nearest_neighbours_A": "1 Ru at 2.19, 1 Ta at 2.53", "height_over_the_clean_slab's_outermost_atom_A": 1.77, "most_displaced_atom_of_the_slab": "Ru, by 0.14 Å", "adatom's_Bader_charge_e": 0.24, "adatom's_Hirshfeld_moment_muB": 0.0, "change_in_the_work_function_eV": -0.59, "adatom's_rough_share_of_the_motion_along_the_path": 0.92, "atoms_around_the_adatom_A": "Mo 0.00 0.00 0.00; Ru -0.42 -1.02 -1.89; Ta 1.04 1.50 -1.75; Ru -1.67 1.37 -1.75; Ru 2.30 -0.92 -1.79; Ru -3.08 -0.94 -1.87; Ru 0.95 -3.31 -1.86; Ru 0.97 -0.16 -3.98; Ta -1.77 -3.32 -1.75"}, "other site 1": {"energy_over_the_lowest_site_eV": 0.565, "place": "an fcc hollow (above no atom of the second layer)", "nearest_neighbours_A": "3 Ru at 2.35", "height_over_the_clean_slab's_outermost_atom_A": 1.7, "most_displaced_atom_of_the_slab": "Ru, by 0.14 Å", "adatom's_Bader_charge_e": 0.45, "adatom's_Hirshfeld_moment_muB": 0.0, "change_in_the_work_function_eV": -0.64, "atoms_around_the_adatom_A": "Mo 0.00 0.00 0.00; Ru 1.41 0.82 -1.69; Ru -1.42 0.82 -1.69; Ru 0.00 -1.63 -1.69; Ta 0.00 3.11 -1.68; Ta 2.69 -1.56 -1.68; Ta -2.70 -1.56 -1.68"}}, "clean_surface": {"work_function_eV": {"r²SCAN+rVV10": 5.1, "PBEsol": 5.06, "RPBE": 4.75}, "top_layer's_d_band_centre_from_the_Fermi_level_eV": {"r²SCAN+rVV10": {"Ru": -1.41, "Ta": 0.66}}}, "free_atom": {"moment_muB": {"r²SCAN+rVV10": 6.0, "PBEsol": 6.0, "RPBE": 6.0}}, "run_times": ["r²SCAN+rVV10 relaxation of a bulk metal in the DFT code (2 atoms): 12 s on 8 vCPUs (AMD EPYC).", "r²SCAN+rVV10 relaxation of a clean slab (64 atoms): 1,014 s on 16 vCPUs (AMD EPYC).", "search for sites and paths on the learned potential PET-MAD-S v1.6.0 (65 atoms): 294 s on 8 vCPUs (Intel Xeon).", "r²SCAN+rVV10 single points that steer the search in the DFT code, 5 runs (65 atoms): 217 to 1,089 s each on 16 vCPUs (AMD EPYC, Intel Xeon).", "search for sites and paths on the learned potential PET-OMAD-S v1.0.0, corrected to the DFT points so far, 2 runs (65 atoms): 94 to 102 s each on 8 vCPUs (Intel Xeon).", "r²SCAN+rVV10 points that settle a minimum, and its search for lower states, in the DFT code, 2 runs (65 atoms): 792 to 1,023 s each on 16 vCPUs (Intel Xeon).", "r²SCAN+rVV10 points that settle a saddle, and its search for lower states, in the DFT code (65 atoms): 1,340 s on 16 vCPUs (Intel Xeon).", "r²SCAN+rVV10 single point of a clean slab, with the search for lower states, in the DFT code (64 atoms): 1,600 s on 16 vCPUs (AMD EPYC).", "r²SCAN+rVV10 states of a free atom in the DFT code (1 atoms): 25 s on 8 vCPUs (AMD EPYC).", "r²SCAN+rVV10 single points for the adatom's vibrations in the DFT code, 2 runs (65 atoms): 196 to 200 s each on 16 vCPUs (AMD EPYC).", "PBEsol relaxation of a bulk metal in the DFT code (2 atoms): 8 s on 8 vCPUs (AMD EPYC).", "PBEsol relaxation of a clean slab, 2 runs (64 atoms): 28 to 342 s each on 16 vCPUs (AMD EPYC, Intel Xeon).", "PBEsol single point of a clean slab, with the search for lower states, in the DFT code (64 atoms): 328 s on 16 vCPUs (AMD EPYC).", "PBEsol states of a free atom in the DFT code (1 atoms): 10 s on 8 vCPUs (AMD EPYC).", "PBEsol points that settle a minimum, and its search for lower states, in the DFT code (65 atoms): 225 s on 16 vCPUs (AMD EPYC).", "PBEsol points that settle a saddle, and its search for lower states, in the DFT code (65 atoms): 290 s on 16 vCPUs (AMD EPYC).", "RPBE relaxation of a bulk metal in the DFT code (2 atoms): 8 s on 8 vCPUs (AMD EPYC).", "RPBE relaxation of a clean slab, 2 runs (64 atoms): 29 to 352 s each on 16 vCPUs (AMD EPYC).", "RPBE single point of a clean slab, with the search for lower states, in the DFT code (64 atoms): 360 s on 16 vCPUs (AMD EPYC).", "RPBE states of a free atom in the DFT code (1 atoms): 9 s on 8 vCPUs (AMD EPYC).", "RPBE points that settle a minimum, and its search for lower states, in the DFT code (65 atoms): 496 s on 16 vCPUs (Intel Xeon).", "RPBE points that settle a saddle, and its search for lower states, in the DFT code (65 atoms): 325 s on 16 vCPUs (AMD EPYC)."]}